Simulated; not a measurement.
{"guest": "F", "face": "Al₃Sc(111)", "about": "F on the face and between the atoms under it. That bears on whether it gathers at the face of a growing film of Al3Sc, or is buried in it. The face was cut from the crystal with a = 4.09 Å, with Al and Sc outermost.", "coverage": "9 F atoms in the cell, or 10.3 on each nm². One goes under the face while the others stay on their sites.", "method": "Plane-wave PAW DFT in VASP 6.6.1, with its usual datasets at 450 eV. rev-vdW-DF2 made the structures, from the proposals of the learned potential PET-MAD. RPBE, BEEF-vdW and r²SCAN+rVV10 are single points on those, with all lengths scaled to each one's own lattice. The face is an ideal one, in a small cell with no other defect, and energies are electronic unless they say otherwise. The slab is Al54Sc18, 12.0 Å thick with its lowest 24 atoms held, in a cell of 0.87 nm² by 25.3 Å. Its k-mesh is 2×2 shifted for structures and 4×4 shifted for energies, which are extrapolated from a Gaussian smearing of 0.2 eV, and have a dipole correction. The slab's runs have no spin, and each state was tested for a magnet from one start in rev-vdW-DF2. Against rev-vdW-DF2's, lengths are +1.1% in RPBE, +0.1% in BEEF-vdW, -0.3% in r²SCAN+rVV10. A depth is measured from the surface that a ball of radius 4 Å traces as it rolls over the film's nuclei. An atom is on the face where that is negative, shallow down to 2.15 Å, and deep from there to 4.3 Å.", "search": "PET-MAD relaxed 64 layers on the lone atom's sites, and DFT 4 of them. The layer is the lowest whose atoms all stay apart and on the face. It was then lowered by 1 move of a single atom to a better site on the face. The atom that goes under is PET-MAD's most weakly bound, among those whose removal moves no other by over 0.9 Å, if there are any. PET-MAD relaxed 480 starts of that atom, on the face and under it, and found 116 minima that leave the other atoms on their sites. DFT relaxed the lowest few of each zone, and also started in up to three shallow holes where PET-MAD has no minimum. A zone's state is the lowest that ended there. Any structure in which whole planes of the film had slid was set aside, even if lower, since these values are for the unfaulted film. PET-MAD then tried 96 bands between near minima, and 48 pushes of the atom. A top is the highest saddle that DFT converged on the lowest route that was found between two states, and was followed down on both sides. A route may begin at any site on the face whose depth is less than −0.8 Å, since moves along the face are taken to be easier. A lower state or route may exist, and a hop this near the face needn't have the bulk's barrier.", "known_errors": ["Our check against measurements, mostly quoted ones, had only lone atoms in pure metals, with no halogen and only two on a lattice site. It added the interstitials' zero-point energies. For the deepest H's energy against the enthalpy of solution in the bulk, in 14 cases (H), rev-vdW-DF2 was off by a mean 0.11 eV (24% of their mean size), and by 21% in the changes between them, which met our mark. The first figure is 42% in RPBE, 52% in BEEF-vdW and 23% in r²SCAN+rVV10. For the face's state against the deepest, beside the enthalpy of segregation, in 15 cases (C, S, Si and H), rev-vdW-DF2 was off by a mean 0.29 eV (23% of their mean size), and by 56% in the changes between them, which missed our mark. The first figure is 25% in RPBE, 25% in BEEF-vdW and 30% in r²SCAN+rVV10. Those on a lattice site were off by 0.70 eV (50%) and 0.75 eV (79%), against measurements that we had marked beforehand as weak.", "For the barriers against measured ones, most of which are of diffusion in the bulk and were set beside the inner hop's, in 15 cases (C, H, N and O), rev-vdW-DF2 was off by a mean 0.24 eV (18% of their mean size), and by 34% in the changes between them, which missed our mark. The first figure is 17% in RPBE, 19% in BEEF-vdW and 19% in r²SCAN+rVV10.", "In random samples, the differences between a case's states and tops moved by a mean 0.01 eV (1% of their mean size) and at most 0.10 eV, in 174 cases, with two more k-points each way in rev-vdW-DF2. Lone atoms' formation energies then moved by a mean 0.01 eV (1% of their mean size) and at most 0.14 eV, in 171 cases. The Bader charges' grid wasn't tested.", "Our DFT code, a second code with its own datasets, differed on the energies between states and tops by a mean 0.02 eV (1% of their mean size) and at most 0.14 eV, in 122 cases, and in r²SCAN+rVV10 by a mean 0.02 eV (1% of their mean size) and at most 0.15 eV, in 122 cases. It didn't repeat the formation energies.", "On lattice sites, a larger slab moved those differences in rev-vdW-DF2 by a mean 0.11 eV (13% of their mean size) and at most 0.53 eV, in 18 cases, and the formation energies by a mean 0.09 eV (5% of their mean size) and at most 0.59 eV, in 20 cases.", "Between the atoms, a larger slab moved those differences in rev-vdW-DF2 by a mean 0.08 eV (4% of their mean size) and at most 0.37 eV, in 9 cases, and the formation energies by a mean 0.05 eV (4% of their mean size) and at most 0.20 eV, in 9 cases.", "With three times the starts, on the same potential, 1 of 119 states and 1 of 15 tops were new or over 0.05 eV lower."], "states": {"on the face": {"mean_formation_energy_eV": {"from": "HF less ½ H2, in the gas", "rev-vdW-DF2": -1.79, "RPBE": -1.45, "BEEF-vdW": -1.74, "r²SCAN+rVV10": -1.95, "range": "0.50 eV, 29% of their mean size", "signs": "agree"}, "in_rev-vdW-DF2": {"depth_Å": -1.16, "height_over_the_clean_face's_outermost_atoms_Å": 0.65, "nearest_neighbours_Å": {"Al": [1.92, 2.03, 2.04]}, "nearest_other_guest_Å": 2.53, "bader_charge_e": -0.96, "largest_move_of_a_film_atom_Å": 0.4, "strain_energy_of_the_film_without_its_guests_on_the_structures_mesh_eV": 1.62, "wavenumbers_cm-1": "245 299 327", "it_and_its_neighbours_Å": "F 0.00 0.00 0.65; Al 1.67 0.00 -0.29; Al -0.98 -1.67 0.03; Al -0.98 1.67 0.02; F -2.30 1.27 1.18; F 3.07 -3.86 1.19; F 2.47 1.27 0.86; F -2.29 -1.26 1.19; F 0.07 2.45 1.27; F 3.07 3.86 1.20; F 2.47 -1.27 0.86; F 0.08 -2.45 1.28"}}, "shallow": {"energy_over_that_on_the_face_eV": {"rev-vdW-DF2": 1.24, "RPBE": 1.28, "BEEF-vdW": 1.3, "r²SCAN+rVV10": 1.43, "range": "0.19 eV, 14% of their mean size", "signs": "agree"}, "in_rev-vdW-DF2": {"depth_Å": 0.2, "height_over_the_clean_face's_outermost_atoms_Å": -0.62, "nearest_neighbours_Å": {"Al": [1.94, 1.99, 2.13], "Sc": [2.17]}, "nearest_other_guest_Å": 2.4, "bader_charge_e": -1.04, "largest_move_of_a_film_atom_Å": 0.48, "strain_energy_of_the_film_without_its_guests_on_the_structures_mesh_eV": 1.84, "wavenumbers_cm-1": "234 307 348", "it_and_its_neighbours_Å": "F 0.00 0.00 -0.62; Al 0.66 1.74 -0.07; Al 0.56 -1.76 0.14; Al -0.36 -0.02 -2.72; Sc -2.05 -0.15 0.07; F -1.59 -4.09 1.15; F -0.55 -1.15 1.41; F -1.56 4.05 1.08; F 4.29 1.86 1.36; F 1.16 -3.29 1.09; F 4.49 -1.97 1.29; F -0.92 1.58 0.98; F -3.48 0.57 1.39"}}, "deep": {"energy_over_that_on_the_face_eV": {"rev-vdW-DF2": 2.15, "RPBE": 2.16, "BEEF-vdW": 2.24, "r²SCAN+rVV10": 2.45, "range": "0.30 eV, 13% of their mean size", "signs": "agree"}, "in_rev-vdW-DF2": {"depth_Å": 3.95, "height_over_the_clean_face's_outermost_atoms_Å": -4.4, "nearest_neighbours_Å": {"Al": [1.96, 1.96, 1.96], "Sc": [2.26]}, "nearest_other_guest_Å": 6.11, "bader_charge_e": -1.12, "largest_move_of_a_film_atom_Å": 0.45, "strain_energy_of_the_film_without_its_guests_on_the_structures_mesh_eV": 2.09, "wavenumbers_cm-1": "259 266 277", "it_and_its_neighbours_Å": "F 0.00 0.00 -4.40; Al -0.96 -1.63 -4.89; Al -0.94 1.65 -4.89; Al 1.89 0.00 -4.91; Sc 0.04 0.02 -2.14; F -1.17 4.65 1.15; F 4.78 -1.07 1.21; F -0.76 -4.57 0.88; F -0.32 2.06 1.43; F -3.28 -3.50 1.20; F -0.19 -2.02 1.36; F 4.42 1.58 0.88; F 1.97 0.70 1.44"}}}, "doubts": ["Some of these results are doubtful; see the notes after them."], "notes_on_the_results": {"doubts": ["The state on the face isn't the lowest that was found. A structure with one of the film's atoms moved by over 1.5 Å lies 0.20 eV lower, in rev-vdW-DF2 on the structures' mesh, and such structures weren't sought for themselves."]}, "run_times": ["rev-vdW-DF2 single points on a crystal at several volumes in VASP (4 atoms): 396 s on 16 vCPUs (AMD EPYC).", "RPBE single points on a crystal at several volumes in VASP (4 atoms): 30 s on 16 vCPUs (AMD EPYC).", "BEEF-vdW single points on a crystal at several volumes in VASP (4 atoms): 408 s on 16 vCPUs (AMD EPYC).", "r²SCAN+rVV10 single points on a crystal at several volumes in VASP (4 atoms): 170 s on 16 vCPUs (AMD EPYC).", "a search with the learned potential PET-MAD, 10 runs (72 to 81 atoms): 27 to 4,650 s each on 16 vCPUs (AMD EPYC, Intel Xeon).", "rev-vdW-DF2 relaxation of a slab in VASP, with the learned potential PET-MAD choosing the steps, 29 runs (72 to 81 atoms): 387 to 2,628 s each on 16 vCPUs (AMD EPYC, Intel Xeon).", "rev-vdW-DF2 single point on a slab in VASP, with Bader's charges by critic2, 9 runs (72 to 81 atoms): 530 to 980 s each on 16 vCPUs (AMD EPYC, Intel Xeon).", "RPBE, BEEF-vdW and r²SCAN+rVV10 single points on a slab in VASP, 5 runs (72 to 81 atoms): 2,724 to 4,335 s each on 16 vCPUs (AMD EPYC, Intel Xeon).", "rev-vdW-DF2 test for spin in VASP (72 atoms): 769 s on 16 vCPUs (AMD EPYC).", "rev-vdW-DF2 test for spin, force constants of a guest, and single point without it in VASP, 4 runs (81 atoms): 1,282 to 1,821 s each on 16 vCPUs (AMD EPYC, Intel Xeon).", "rev-vdW-DF2 search for a saddle in VASP, with the learned potential PET-MAD choosing the steps, 2 runs (81 atoms): 1,442 to 1,452 s each on 16 vCPUs (AMD EPYC).", "rev-vdW-DF2 relaxations from a saddle's two sides in VASP, with the learned potential PET-MAD choosing the steps, 2 runs (81 atoms): 1,799 to 2,020 s each on 16 vCPUs (AMD EPYC).", "rev-vdW-DF2 band between two minima in VASP, with the learned potential PET-MAD choosing the steps, 2 runs (81 atoms): 690 to 11,424 s each on 32 vCPUs (AMD EPYC).", "rev-vdW-DF2 relaxation of a molecule, and its single points in four functionals, in VASP, 2 runs (2 atoms): 132 to 278 s each on 16 vCPUs (AMD EPYC, Intel Xeon)."]}